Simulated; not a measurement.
{"formula": "BaCu2P2S6", "space_group": "P-1", "property": "refractive index and optical absorption", "method": {"name": "r²SCAN by independent particles, moved to HSE06's gap, without excitons, local fields, phonons or spin–orbit coupling", "program": "dft", "known_error": "In our tests on 54 crystals with direct gaps over 1.2 eV, it missed the refractive index measured below the gap by 3% on average, while Abbe numbers were about a quarter too high, and absorption near the edge was often only half the measured."}, "notes": ["Local fields, which are strong in a molecule or a molecular ion, would lower the index most along its bonds, and can halve the birefringence.", "The onsets share the error of HSE06's gap. In our tests on 80 compounds of Cu or Ag, HSE06 missed the measured gap by 0.35 eV on average, and was usually too narrow.", "Coordinates of k are in the reciprocal axes of the conventional cell.", "The remaining notes are on the crystal's structure and ground state.", "r²SCAN puts Cu's and Ag's filled d levels too high, so such a compound's gap is typically 0.6 to 1.1 eV too narrow, and can close."], "values": {"refractive_index_at_long_wavelengths": 2.35, "electronic_permittivity": 5.51, "refractive_index_at_589_nm": 2.48, "refractive_index_at_589_nm_by_polarisation": {"at 8° from c": 2.3, "at 12° from a": 2.54, "at 43° from b": 2.59}, "birefringence_at_long_wavelengths": 0.243, "birefringence_at_589_nm": 0.285, "abbe_number": 13, "onset_of_direct_absorption_at_1_per_μm_eV": 3.29, "onset_above_band_gap_eV": 0.33, "onset_of_direct_absorption_at_10_per_μm_eV": 3.72, "direct_absorption_at_589_nm_per_μm": 0, "efficiency_of_an_ideal_solar_cell_0.5_μm_thick_by_direct_absorption_percent": 2.3}, "structure": {"cell": {"a": 6.139, "b": 6.161, "c": 8.112, "alpha": 70.87, "beta": 80.43, "gamma": 62.43}, "sites": [["Ba", "1a", 0, 0, 0], ["Cu", "2i", 0.2182, 0.0914, 0.3797], ["P", "2i", 0.4997, 0.5032, 0.3581], ["S", "2i", 0.195, 0.8228, 0.6596], ["S", "2i", 0.1921, 0.4873, 0.3172], ["S", "2i", 0.4969, 0.8434, 0.2115]], "relaxed_in": "r²SCAN", "starting_structure": "a calculated one from the Alexandria database"}, "ground_state": {"method": "r²SCAN", "program": "dft", "energy_above_hull_meV_per_atom": 77, "magnetic_order": "none"}, "notes_on_the_results": {"notes": ["Every transition is moved up by 0.94 eV, which makes the least direct gap 3.07 eV, as in HSE06. The band gap in HSE06 is 2.96 eV, and without phonons nothing is absorbed between the two.", "The transition across r²SCAN's least direct gap, at a point near k = (0.29, −0.3, 0.11), is weak: its Kane energy 2|p|²/m is 0.01 eV, as a mean over polarisations. The first transition at that point whose mean Kane energy is 1 eV or more lies 1.53 eV higher.", "Some polarisation reaches 1 per μm at 3.22 eV, and at 3.39 eV all of them do, a spread of 0.17 eV. The first polarisation lies at 28° from b and the last at 48° from b, 75° apart.", "Up to 10 eV, the mean ε₂, smoothed by 0.1 eV, has peaks of 6.7 at 4.5 eV, 6.5 at 7.1 eV and 6.0 at 9.6 eV.", "Sunlight (AM1.5G) offers 2.1 mA/cm² above the band gap of 2.96 eV, of which a film 500 nm thick on a mirror, with no reflection at its front, absorbs 1.0 by direct transitions. With only the radiative loss of a perfect absorber with that gap, a film's efficiency would be 2.3%."]}, "run_times": {"this_property": ["HSE06 single point with band energies (11 atoms, 40 k-points, bands at 8 k-points): 26 s on 16 vCPUs (AMD EPYC).", "r²SCAN single point with independent-particle optics, 2 runs (11 atoms, 75 k-points): 26 s (1 k-point for the optics, 25 empty bands) and 6.4 min (53 empty bands, k·p interpolation between the k-points) on 4 vCPUs (AMD EPYC).", "Together these used 34 vCPU-minutes."]}}